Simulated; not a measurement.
{"formula": "GaAl7N8", "space_group": "Cm", "property": "a dopant's or impurity's charge states, levels and formation energy", "of": {"defect": "Pd on Ga's site"}, "series": ["Guests on Ga's site in GaAl7N8 (Cm)", "Pd on Ga's site in different crystals"], "results": {"r²SCAN": {"method": {"name": "r²SCAN supercell at one k-point, searched from several starting structures in PBEsol, corrected for its size, and set against HSE06's band edges, with the energies of the states that are stable or nearly so from a larger supercell of 128 atoms", "program": "VASP 6.6.1 for the supercells and the alignment of the band edges, and our DFT code for the host's permittivities, gap in HSE06 and competing phases, with our own scripts for the search, the relaxations and the size correction", "known_error": "As it's run here, against 33 measured levels of 4d and 5d metals on a site (21 in Si or Ge), this method was 0.18 eV off on average, or 14% of the gap (35% at worst), and mostly too high, where guessing mid-gap is 26% off. Any that it didn't find in the gap (5) count as at its edge. That passed our mark. The tests of the method as it's run here weren't blind: the calculation, and our rules for which values count, were refined after results on those cases had been seen, though nothing was fitted to them. Formation energies were checked only for 8 interstitial 3d metals in Si, and were 0.43 eV (16%) from measured ones on average, and mostly too low.", "formation_energies": "They are VASP's, all raised by 0.02 eV, which is our DFT code's difference from it on single points at a charge of 0, each with its own elements. That is because VASP's PAW files here are lighter."}, "values": {"host_band_gap_in_HSE06_eV": 5.23, "stable_charges": [2, 1, 0, -1, -2, -3], "transition_levels": [{"charges": "+2/+1", "above_valence_band_eV": 0.49, "below_conduction_band_eV": 4.74}, {"charges": "+1/0", "above_valence_band_eV": 1.34, "below_conduction_band_eV": 3.88}, {"charges": "0/-1", "above_valence_band_eV": 2.76, "below_conduction_band_eV": 2.47}, {"charges": "-1/-2", "above_valence_band_eV": 3.71, "below_conduction_band_eV": 1.52}, {"charges": "-2/-3", "above_valence_band_eV": 4.4, "below_conduction_band_eV": 0.83}], "formation_energy_with_fermi_level_at_valence_band_top_eV": {"+3": 4.62, "+2": 4.38, "+1": 4.87, "0": 6.21, "-1": 8.97, "-2": 12.68, "-3": 17.08}, "formation_energy_with_fermi_level_in_mid_gap_eV": 6.21, "growth_for_these_energies": {"favours_the_defect": "most", "chemical_potentials_from_elements_at_0_K_eV": {"Pd": -1.05, "Ga": -0.27}, "in_equilibrium_with": ["N₂ gas at 1000 K and 1 bar", "solid GaN from the Materials Project", "solid PdGa from the Materials Project"]}, "unpaired_electrons": {"+2": 1, "+1": 2, "0": 3, "-1": 2, "-2": 1, "-3": 0}, "capture_of_a_carrier": {"charge_before": -1, "captures": "hole", "zero_phonon_line_eV": 2.76, "relaxation_energy_eV": 0.51, "mean_phonon_energy_meV": 75, "huang_rhys_factor": 6.8, "classical_barrier_to_nonradiative_capture_eV": 2.47, "emission_peak_if_radiative_eV": 2.25, "emission_width_at_300_K_eV": 0.49}}, "bader_charges": {"method": "Bader's partition of r²SCAN's density in our DFT code, on VASP's structures and spins, in units of e. They are usually much smaller than formal charges.", "by_the_cell's_charge": {"+2": {"guest": 0.98, "atom_that_it_replaces": 1.65, "nearest_neighbours": [{"element": "N", "count": 4, "mean_charge": -1.82, "in_the_perfect_crystal": -2.29}]}, "+1": {"guest": 0.86, "atom_that_it_replaces": 1.65, "nearest_neighbours": [{"element": "N", "count": 4, "mean_charge": -1.95, "in_the_perfect_crystal": -2.29}]}, "0": {"guest": 0.74, "atom_that_it_replaces": 1.65, "nearest_neighbours": [{"element": "N", "count": 4, "mean_charge": -2.09, "in_the_perfect_crystal": -2.29}]}, "−1": {"guest": 0.54, "atom_that_it_replaces": 1.65, "nearest_neighbours": [{"element": "N", "count": 4, "mean_charge": -2.22, "in_the_perfect_crystal": -2.29}]}, "−2": {"guest": 0.16, "atom_that_it_replaces": 1.65, "nearest_neighbours": [{"element": "N", "count": 4, "mean_charge": -2.3, "in_the_perfect_crystal": -2.29}]}, "−3": {"guest": -0.29, "atom_that_it_replaces": 1.65, "nearest_neighbours": [{"element": "N", "count": 4, "mean_charge": -2.37, "in_the_perfect_crystal": -2.29}]}}}, "second_code": {"method": "Our DFT code repeated the stable states in r²SCAN as single points on VASP's structures and spins, with its own PAW files and its own energies of the elements. It then searched each for a lower electronic state, with the spin free and the atoms held. The structures, the band edges, any change in a larger supercell and any hydrogen-like estimate are taken from the first calculation, so those aren't checked.", "levels_above_valence_band": {"(+2/+1)": {"VASP_eV": 0.49, "dft_eV": 0.49, "difference_as_percent_of_the_gap": 0.1}, "(+1/0)": {"VASP_eV": 1.34, "dft_eV": 1.34, "difference_as_percent_of_the_gap": -0.1}, "(0/−1)": {"VASP_eV": 2.76, "dft_eV": 2.73, "difference_as_percent_of_the_gap": -0.5}, "(−1/−2)": {"VASP_eV": 3.71, "dft_eV": 3.69, "difference_as_percent_of_the_gap": -0.2}, "(−2/−3)": {"VASP_eV": 4.4, "dft_eV": 4.39, "difference_as_percent_of_the_gap": -0.2}}, "formation_energy_from_the_elements_in_mid_gap": {"VASP_eV": 5.41, "dft_eV": 5.43, "difference_as_percent": 0.4}, "search_by_charge": {"+2": "It found no state more than 0.05 eV lower.", "+1": "It found no state more than 0.05 eV lower.", "0": "It found no state more than 0.05 eV lower.", "−1": "It found no state more than 0.05 eV lower.", "−2": "It found no state more than 0.05 eV lower.", "−3": "It found no state more than 0.05 eV lower."}}, "g0w0": {"method": "Our DFT code ran G₀W₀ from r²SCAN, without spin–orbit coupling, on the host's own cell, with a k-mesh of 3×3×3, and on the defect's closed shells, with the supercell's 64 sites and one k-point. A closed shell's quasiparticle gives the level with the atoms held, and our own code corrects that for the cell's size, taking its charge as a point. VASP's energy of the relaxation that follows is added where an electron leaves, and subtracted where one arrives. A level that takes several electrons at once is the mean of its steps. These levels weren't converged in the cell's size or checked against measurements, and a d or f level can depend strongly on the functional from which G₀W₀ starts.", "host's_gap_eV": 5.96, "levels": {"(−2/−3)": {"r²SCAN's_level_as_percent_of_HSE06's_gap": 84, "G₀W₀'s_level_above_its_valence_band_eV": 4.75, "as_percent_of_its_gap": 80, "steps": [{"from_charge": -3, "to_charge": -2, "G₀W₀'s_level_with_the_atoms_held_eV": 4.19, "r²SCAN's_relaxation_energy_eV": 0.57, "change_in_a_larger_supercell_eV": -0.01}]}}}}, "HSE06": {"method": {"name": "HSE06 supercell at one k-point, with the atoms relaxed from where r²SCAN left them after a search in PBEsol, and corrected for its size, with r²SCAN's changes of energy in a larger supercell of 128 atoms", "program": "Our DFT code, after the semilocal runs in VASP 6.6.1, with our own scripts for the search, the relaxations and the size correction", "known_error": "As it's run here, against 33 measured levels of 4d and 5d metals on a site (21 in Si or Ge), this method was 0.12 eV off on average, or 10% of the gap (32% at worst), and mostly too high, where guessing mid-gap is 26% off. Any that it didn't find in the gap (6) count as at its edge. That passed our mark. The tests of the method as it's run here weren't blind: the calculation, and our rules for which values count, were refined after results on those cases had been seen, though nothing was fitted to them."}, "values": {"host_band_gap_eV": 5.23, "stable_charges": [2, 1, 0, -1, -2, -3], "transition_levels": [{"charges": "+2/+1", "above_valence_band_eV": 0.16, "below_conduction_band_eV": 5.07}, {"charges": "+1/0", "above_valence_band_eV": 1.06, "below_conduction_band_eV": 4.17}, {"charges": "0/-1", "above_valence_band_eV": 2.48, "below_conduction_band_eV": 2.75}, {"charges": "-1/-2", "above_valence_band_eV": 3.5, "below_conduction_band_eV": 1.73}, {"charges": "-2/-3", "above_valence_band_eV": 4.34, "below_conduction_band_eV": 0.89}], "capture_of_a_carrier": {"charge_before": 0, "captures": "electron", "zero_phonon_line_eV": 2.75, "relaxation_energy_eV": 0.56, "mean_phonon_energy_meV": 85, "huang_rhys_factor": 6.5, "classical_barrier_to_nonradiative_capture_eV": 2.16, "emission_peak_if_radiative_eV": 2.2, "emission_width_at_300_K_eV": 0.53}}}, "DD-RSH-CAM": {"method": {"name": "DD-RSH-CAM supercell at one k-point, with the atoms relaxed from where r²SCAN left them after a search in PBEsol, and corrected for its size, with r²SCAN's changes of energy in a larger supercell of 128 atoms", "program": "Our DFT code, after the semilocal runs in VASP 6.6.1, with our own scripts for the search, the relaxations and the size correction", "known_error": "As it's run here, against 31 measured levels of 4d and 5d metals on a site (21 in Si or Ge), this method was 0.17 eV off on average, or 13% of the gap (32% at worst), and mostly too high, where guessing mid-gap is 25% off. Any that it didn't find in the gap (6) count as at its edge. That passed our mark. It gave no value for 2 more. The tests of the method as it's run here weren't blind: the calculation, and our rules for which values count, were refined after results on those cases had been seen, though nothing was fitted to them."}, "values": {"host_band_gap_eV": 5.99, "stable_charges": [2, 1, 0, -1, -2, -3], "transition_levels": [{"charges": "+2/+1", "above_valence_band_eV": 0.53, "below_conduction_band_eV": 5.46}, {"charges": "+1/0", "above_valence_band_eV": 1.36, "below_conduction_band_eV": 4.62}, {"charges": "0/-1", "above_valence_band_eV": 2.95, "below_conduction_band_eV": 3.04}, {"charges": "-1/-2", "above_valence_band_eV": 4.12, "below_conduction_band_eV": 1.87}, {"charges": "-2/-3", "above_valence_band_eV": 5.15, "below_conduction_band_eV": 0.84}], "capture_of_a_carrier": {"charge_before": 0, "captures": "electron", "zero_phonon_line_eV": 3.04, "relaxation_energy_eV": 0.59, "mean_phonon_energy_meV": 86, "huang_rhys_factor": 6.9, "classical_barrier_to_nonradiative_capture_eV": 2.52, "emission_peak_if_radiative_eV": 2.44, "emission_width_at_300_K_eV": 0.55}}}}, "agreement": "The functionals r²SCAN, HSE06 and DD-RSH-CAM agree that this defect can turn positive (a donor level) or negative (an acceptor level), and that it is stable at a charge of +2, +1, 0, −1, −2 and −3. A level counts here however deep it is, and needn't dope the crystal. Of the levels that can be compared, (+2/+1) differs most: r²SCAN, HSE06 and DD-RSH-CAM put it 9%, 3% and 9% of the way up their gaps, and differ by 6% of the gap. These results aren't independent: the hybrids start from r²SCAN's structures and spins, or from each other's, and try no other charge, and r²SCAN takes HSE06's band edges.", "formation_energy_from_the_elements_in_mid_gap": {"about": "The guest comes from its element at 0 K, and any atom that it replaces returns to its own, so no compound limits their chemical potentials. The Fermi level is in the middle of HSE06's gap, and each method has its own lowest charge there. The elements have r²SCAN's structures and magnetic orders in each method, but for weak moments and moves worth under 0.05 eV, and any change that r²SCAN found in a larger supercell is added in each. Unless it's noted otherwise, the r²SCAN and rev-vdW-DF2 values are VASP's, shifted by our DFT code's difference from it on single points in r²SCAN. The HSE06 value comes from the same code and supercells as its levels, with no dispersion forces. The rev-vdW-DF2 value comes from single points in VASP on r²SCAN's structures and spins, at each charge within 0.5 eV of the lowest in r²SCAN. HSE06's and rev-vdW-DF2's formation energies haven't been checked against measurements. The charge in mid-gap is 0 in r²SCAN, −1 in HSE06, 0 in rev-vdW-DF2. HSE06's value rests on elemental Pd, and a hybrid is poorly suited to a metal with partly filled d bands.", "r²SCAN": {"program": "VASP, shifted towards our DFT code", "charge": 0, "energy_eV": 5.43}, "HSE06": {"program": "our DFT code", "charge": -1, "energy_eV": 5.26, "by_charge_with_fermi_level_at_valence_band_top_eV": {"+2": 4.18, "+1": 4.34, "0": 5.4, "−1": 7.87, "−2": 11.37, "−3": 15.71}}, "rev-vdW-DF2": {"program": "VASP, shifted towards our DFT code", "charge": 0, "energy_eV": 5.39}, "agreement": {"on_the_sign": "they agree", "spread_eV": 0.17, "spread_as_percent_of_the_mean_size": 3}}, "explaining_quantities": {"about": "These are for the first supercell, and the charges that came out stable, except those whose energy is only an estimate. Each functional relaxes from the last one's structure, and stops once it's predicted to gain under 8 meV more (16 in r²SCAN, after its first step), so distances may be a few hundredths of an Å off its own minimum, or still the last one's. One k-point can split bonds that should be equal, by as much as 6% for a soft centre in a narrow gap, and so a splitting of that size doesn't show a real distortion. A guest's move off its site may be false too. Orbitals are Kohn–Sham ones at the supercell's one k-point, which misses the band edges, and count from that functional's own valence-band top with no correction for the cell's charge, so they aren't transition levels. The nearest atoms needn't all be bonded.", "host_band_edges_on_r²SCAN's_structure_with_the_mean_potentials_aligned": {"r²SCAN": {"valence_band_top_eV": 0.0, "conduction_band_bottom_eV": 4.48}, "HSE06": {"valence_band_top_eV": -0.63, "conduction_band_bottom_eV": 4.59}}, "host_static_permittivity_in_r²SCAN_principal_values": [8.0, 8.0, 9.3], "r²SCAN": {"moments_and_shares": "within VASP's atomic spheres", "nearest_atoms_of_the_replaced_atom_Å": {"N": [1.94, 1.94, 1.94, 1.95]}, "by_charge": {"+2": {"nearest_atoms_Å": {"N": [1.99, 1.99, 2.01, 2.02]}, "guest_off_its_site_Å": 0.11, "largest_move_of_a_host_atom_Å": 0.13, "the_cell's_moment_μB": 1, "moment_on_the_guest_μB": 0.39, "highest_filled_orbital": {"eV": 0.1, "percent_on_the_guest": 41}, "lowest_empty_orbital": {"eV": 0.61, "percent_on_the_guest": 44}}, "+1": {"nearest_atoms_Å": {"N": [2.02, 2.06, 2.06, 2.06]}, "guest_off_its_site_Å": 0.07, "largest_move_of_a_host_atom_Å": 0.15, "the_cell's_moment_μB": 2, "moment_on_the_guest_μB": 0.8, "highest_filled_orbital": {"eV": 0.52, "percent_on_the_guest": 42}, "lowest_empty_orbital": {"eV": 1.03, "percent_on_the_guest": 48}}, "0": {"nearest_atoms_Å": {"N": [2.09, 2.09, 2.09, 2.11]}, "guest_off_its_site_Å": 0.01, "largest_move_of_a_host_atom_Å": 0.16, "the_cell's_moment_μB": 3, "moment_on_the_guest_μB": 1.33, "highest_filled_orbital": {"eV": 0.84, "percent_on_the_guest": 45}, "lowest_empty_orbital": {"eV": 1.91, "percent_on_the_guest": 59}}, "-1": {"nearest_atoms_Å": {"N": [2.15, 2.15, 2.16, 2.16]}, "guest_off_its_site_Å": 0.08, "largest_move_of_a_host_atom_Å": 0.29, "the_cell's_moment_μB": 2, "moment_on_the_guest_μB": 1.05, "highest_filled_orbital": {"eV": 1.86, "percent_on_the_guest": 62}, "lowest_empty_orbital": {"eV": 2.46, "percent_on_the_guest": 65}}, "-2": {"nearest_atoms_Å": {"N": [2.15, 2.18, 2.18, 2.38]}, "guest_off_its_site_Å": 0.32, "largest_move_of_a_host_atom_Å": 0.48, "the_cell's_moment_μB": 1, "moment_on_the_guest_μB": 0.59, "highest_filled_orbital": {"eV": 2.28, "percent_on_the_guest": 69}, "lowest_empty_orbital": {"eV": 2.83, "percent_on_the_guest": 71}}, "-3": {"nearest_atoms_Å": {"N": [2.17, 2.27, 2.35, 2.38], "Al": [2.68]}, "guest_off_its_site_Å": 0.4, "largest_move_of_a_host_atom_Å": 0.6, "the_cell's_moment_μB": 0, "highest_filled_orbital": {"eV": 2.68, "percent_on_the_guest": 72}, "lowest_empty_orbital": {"eV": 5.59, "percent_on_the_guest": 7}}}}, "HSE06": {"moments_and_shares": "Hirshfeld's and Voronoi's, in our DFT code", "nearest_atoms_of_the_replaced_atom_Å": {"N": [1.93, 1.93, 1.94, 1.95]}, "by_charge": {"+2": {"nearest_atoms_Å": {"N": [1.95, 1.95, 1.98, 2.0]}, "guest_off_its_site_Å": 0.11, "largest_move_of_a_host_atom_Å": 0.12, "the_cell's_moment_μB": 1, "moment_on_the_guest_μB": 0.36, "highest_filled_orbital": {"eV": -0.07, "percent_on_the_guest": 24}, "lowest_empty_orbital": {"eV": 1.46, "percent_on_the_guest": 34}}, "+1": {"nearest_atoms_Å": {"N": [1.99, 2.03, 2.03, 2.04]}, "guest_off_its_site_Å": 0.08, "largest_move_of_a_host_atom_Å": 0.13, "the_cell's_moment_μB": 2, "moment_on_the_guest_μB": 0.81, "highest_filled_orbital": {"eV": 0.37, "percent_on_the_guest": 26}, "lowest_empty_orbital": {"eV": 1.95, "percent_on_the_guest": 38}}, "0": {"nearest_atoms_Å": {"N": [2.07, 2.07, 2.07, 2.09]}, "guest_off_its_site_Å": 0.0, "largest_move_of_a_host_atom_Å": 0.14, "the_cell's_moment_μB": 3, "moment_on_the_guest_μB": 1.4, "highest_filled_orbital": {"eV": 0.69, "percent_on_the_guest": 29}, "lowest_empty_orbital": {"eV": 2.83, "percent_on_the_guest": 44}}, "-1": {"nearest_atoms_Å": {"N": [2.12, 2.12, 2.14, 2.16]}, "guest_off_its_site_Å": 0.06, "largest_move_of_a_host_atom_Å": 0.28, "the_cell's_moment_μB": 2, "moment_on_the_guest_μB": 1.12, "highest_filled_orbital": {"eV": 1.66, "percent_on_the_guest": 41}, "lowest_empty_orbital": {"eV": 3.43, "percent_on_the_guest": 51}}, "-2": {"nearest_atoms_Å": {"N": [2.16, 2.16, 2.17, 2.36]}, "guest_off_its_site_Å": 0.26, "largest_move_of_a_host_atom_Å": 0.45, "the_cell's_moment_μB": 1, "moment_on_the_guest_μB": 0.65, "highest_filled_orbital": {"eV": 2.12, "percent_on_the_guest": 48}, "lowest_empty_orbital": {"eV": 3.99, "percent_on_the_guest": 57}}, "-3": {"nearest_atoms_Å": {"N": [2.18, 2.25, 2.34, 2.36], "Al": [2.7]}, "guest_off_its_site_Å": 0.37, "largest_move_of_a_host_atom_Å": 0.58, "the_cell's_moment_μB": 0, "highest_filled_orbital": {"eV": 2.62, "percent_on_the_guest": 54}, "lowest_empty_orbital": {"eV": 6.34, "percent_on_the_guest": 4}}}}, "DD-RSH-CAM": {"moments_and_shares": "Hirshfeld's and Voronoi's, in our DFT code", "nearest_atoms_of_the_replaced_atom_Å": {"N": [1.93, 1.93, 1.94, 1.95]}, "by_charge": {"+2": {"nearest_atoms_Å": {"N": [1.94, 1.94, 1.97, 2.04]}, "guest_off_its_site_Å": 0.09, "largest_move_of_a_host_atom_Å": 0.14, "the_cell's_moment_μB": 1, "moment_on_the_guest_μB": 0.34, "highest_filled_orbital": {"eV": -0.26, "percent_on_the_guest": 18}, "lowest_empty_orbital": {"eV": 2.47, "percent_on_the_guest": 34}}, "+1": {"nearest_atoms_Å": {"N": [1.97, 2.04, 2.04, 2.04]}, "guest_off_its_site_Å": 0.06, "largest_move_of_a_host_atom_Å": 0.13, "the_cell's_moment_μB": 2, "moment_on_the_guest_μB": 0.84, "highest_filled_orbital": {"eV": 0.19, "percent_on_the_guest": 22}, "lowest_empty_orbital": {"eV": 2.9, "percent_on_the_guest": 37}}, "0": {"nearest_atoms_Å": {"N": [2.07, 2.07, 2.07, 2.09]}, "guest_off_its_site_Å": 0.01, "largest_move_of_a_host_atom_Å": 0.14, "the_cell's_moment_μB": 3, "moment_on_the_guest_μB": 1.48, "highest_filled_orbital": {"eV": 0.47, "percent_on_the_guest": 22}, "lowest_empty_orbital": {"eV": 3.96, "percent_on_the_guest": 45}}, "-1": {"nearest_atoms_Å": {"N": [2.12, 2.12, 2.14, 2.17]}, "guest_off_its_site_Å": 0.05, "largest_move_of_a_host_atom_Å": 0.28, "the_cell's_moment_μB": 2, "moment_on_the_guest_μB": 1.24, "highest_filled_orbital": {"eV": 1.51, "percent_on_the_guest": 35}, "lowest_empty_orbital": {"eV": 4.69, "percent_on_the_guest": 54}}, "-2": {"nearest_atoms_Å": {"N": [2.16, 2.16, 2.2, 2.36]}, "guest_off_its_site_Å": 0.23, "largest_move_of_a_host_atom_Å": 0.44, "the_cell's_moment_μB": 1, "moment_on_the_guest_μB": 0.74, "highest_filled_orbital": {"eV": 2.07, "percent_on_the_guest": 45}, "lowest_empty_orbital": {"eV": 5.47, "percent_on_the_guest": 59}}, "-3": {"nearest_atoms_Å": {"N": [2.19, 2.26, 2.37, 2.38], "Al": [2.7]}, "guest_off_its_site_Å": 0.38, "largest_move_of_a_host_atom_Å": 0.59, "the_cell's_moment_μB": 0, "highest_filled_orbital": {"eV": 2.65, "percent_on_the_guest": 52}, "lowest_empty_orbital": {"eV": 7.19, "percent_on_the_guest": 3}}}}}, "structure": {"host": {"relaxed_in": "r²SCAN", "relaxed_by": "our DFT code", "cell": {"a": 10.019, "b": 6.231, "c": 7.364, "beta": 132.87}, "sites": [["Ga", "2a", 0, 0, 0], ["Al", "2a", 0.0854, 0, 0.6667], ["Al", "2a", 0.5012, 0, 0.0005], ["Al", "2a", 0.5827, 0, 0.666], ["Al", "4b", 0.2511, 0.2502, 0.5008], ["Al", "4b", 0.3348, 0.2494, 0.1681], ["N", "2a", 0.3109, 0, 0.0007], ["N", "2a", 0.3929, 0, 0.6667], ["N", "2a", 0.8052, 0, 1], ["N", "2a", 0.8928, 0, 0.6602], ["N", "4b", 0.0613, 0.2506, 0.5008], ["N", "4b", 0.1471, 0.2548, 0.1709]], "starting_structure": "an ordered model of a disordered alloy, made by putting other elements into a structure from the Materials Project or the Crystallography Open Database and relaxing it with the learned potential PET-OMat"}, "defect_in_r²SCAN": {"supercell_vectors_Å": [[-5.009, -6.231, -5.396], [5.009, -6.231, 5.396], [-5.01, -6.231, 5.398]], "the_16_nearest_atoms_from_the_guest_by_charge_Å": {"+2": [["N", 0.52, 1.63, 1.02], ["N", 0.52, -1.63, 1.02], ["N", 0.54, 0.0, -1.94], ["N", -2.02, 0.0, 0.03], ["N", 2.96, 0.0, 0.03], ["Al", 2.48, 0.0, -1.81], ["Al", 2.47, 1.57, 0.96], ["Al", 2.47, -1.57, 0.96], ["Al", -0.12, -1.61, -2.72], ["Al", -0.12, 1.61, -2.72], ["Al", -0.12, 3.17, 0.0], ["Al", -0.12, -3.17, 0.0], ["Al", -2.61, 0.0, -1.83], ["Al", -2.6, -1.6, 0.97], ["Al", -2.6, 1.6, 0.97], ["Al", -0.13, 1.56, 2.81]], "+1": [["N", -2.02, 0.0, 0.0], ["N", 0.55, 1.72, 0.99], ["N", 0.55, -1.72, 0.99], ["N", 0.57, 0.0, -1.98], ["N", 2.97, 0.0, 0.0], ["Al", 2.46, -1.58, 0.92], ["Al", 2.46, 1.58, 0.92], ["Al", 2.48, 0.0, -1.83], ["Al", -2.57, -1.6, 0.93], ["Al", -2.57, 1.6, 0.93], ["Al", -0.08, -1.6, -2.73], ["Al", -0.08, 1.6, -2.73], ["Al", -0.08, -3.17, -0.02], ["Al", -0.08, 3.17, -0.02], ["Al", -2.58, 0.0, -1.85], ["Al", -0.09, -1.57, 2.76]], "0": [["N", 0.69, 0.0, -1.98], ["N", 0.68, 1.71, 1.0], ["N", 0.68, -1.71, 1.0], ["N", -2.11, 0.0, 0.01], ["Al", -2.51, -1.58, 0.92], ["Al", -2.51, 1.58, 0.92], ["Al", -2.52, 0.0, -1.82], ["N", 3.12, 0.0, 0.01], ["Al", 2.55, -1.57, 0.92], ["Al", 2.55, 1.57, 0.92], ["Al", 0.01, -1.57, -2.71], ["Al", 0.01, 1.58, -2.71], ["Al", 2.57, 0.0, -1.81], ["Al", 0.01, 3.14, 0.0], ["Al", 0.01, -3.14, 0.0], ["Al", 0.01, 1.57, 2.74]], "-1": [["N", 0.65, 1.72, 1.12], ["N", 0.64, -1.73, 1.11], ["N", -2.16, -0.01, 0.07], ["N", 0.69, -0.01, -2.05], ["Al", 2.51, -0.01, -1.76], ["Al", -2.54, -0.01, -1.74], ["Al", -0.01, 1.55, -2.66], ["N", 3.08, -0.01, 0.07], ["Al", -0.02, -1.57, -2.66], ["Al", 2.49, 1.55, 1.0], ["Al", -0.01, 3.1, 0.09], ["Al", 2.49, -1.57, 1.0], ["Al", -0.01, -3.12, 0.08], ["Al", -2.53, 1.55, 0.99], ["Al", -2.53, -1.57, 0.99], ["Al", -0.02, 1.56, 2.81]], "-2": [["N", -2.15, -0.01, -0.17], ["N", 1.03, 1.71, 0.88], ["N", 1.02, -1.72, 0.88], ["N", 1.01, 0.0, -2.16], ["Al", -2.24, 1.55, 0.78], ["Al", -2.24, -1.57, 0.78], ["Al", 0.3, 1.54, 2.55], ["Al", 0.3, -1.55, 2.55], ["Al", -2.26, -0.01, -1.98], ["Al", 0.31, 3.07, -0.12], ["Al", 0.31, -3.08, -0.13], ["Al", 0.31, 1.52, -2.83], ["Al", 0.31, -1.53, -2.83], ["Al", 2.84, 1.54, 0.77], ["Al", 2.84, -1.54, 0.77], ["Al", 2.82, 0.0, -1.93]], "-3": [["N", -2.17, -0.1, -0.1], ["N", 1.16, 1.69, 0.98], ["N", 1.13, -1.82, 0.96], ["N", 1.14, -0.08, -2.09], ["Al", -2.08, 1.47, 0.83], ["Al", -2.11, -1.64, 0.84], ["Al", -2.14, -0.08, -1.91], ["Al", 0.4, 2.97, -0.05], ["Al", 0.41, 1.47, 2.6], ["Al", 0.41, -1.62, 2.6], ["Al", 0.4, 1.44, -2.72], ["Al", 0.41, -3.13, -0.05], ["Al", 0.41, -1.6, -2.73], ["Al", 2.95, 1.46, 0.84], ["N", -1.51, 1.49, 2.66], ["N", -1.52, 3.06, -0.06]]}}}, "notes": {"on all the methods": ["Charges from +3 to −3 were calculated, in a supercell of 64 atoms whose images lie 9.6 Å apart. There, at one mean-value k-point, away from Γ, VASP relaxed 69 defect structures with PBEsol, and then, with r²SCAN, the best at each charge that the defect held. A relaxation stops, often at its first step in the second functional, once it is predicted to gain under 4 meV more in the first or 8 meV in the second (16 after its first step), and that gain is counted. One that runs out of steps may have up to 50 meV left. The size correction (after Kumagai and Oba) uses a static permittivity of 8.0 to 9.3 by axis. Of the structures in PBEsol, 28 began from random distortions, at charges of +3, +2, +1, 0, −1, −2 and −3. Where PBEsol left other forms near the best there, the lowest few were relaxed in r²SCAN too. Last, two in PBEsol began from the best structure of a nearby charge. That stage found no clearly lower state that is counted. Since the first supercell's size can decide between close structures, four more of them, at charges of −2 and −3, were relaxed in r²SCAN in a larger one too. No clearly lower state came of that.", "Only the nearest neighbours are listed, so longer bonds may be left out.", "Every value leaves out spin–orbit coupling, which in r²SCAN hardly changes the host's gap.", "The host was relaxed with its symmetry kept. On a coarser k-mesh that both codes took, VASP's gap with the supercell's PAW files differs from our DFT code's in HSE06 by −0.008 eV (−0.2%), and in DD-RSH-CAM by −0.045 eV (−0.7%). The conduction-band bottom is set by our DFT code's gap, so depths below it from VASP's cells would change by as much against VASP's own.", "DD-RSH-CAM's share of exact exchange comes from the electronic permittivity in r²SCAN, and wasn't made self-consistent. Fitted to the screening in the random-phase approximation on r²SCAN's bands, its inverse range is 1.44 Å⁻¹.", "The search can still miss a lower structure. In 91 settled defects of a random sample, twelve further random starting structures at each charge that they held lowered the least energy at some Fermi level by over 0.1 eV in 11, in r²SCAN's first supercell. The median of those falls was 0.4 eV (17% of the gap), and the largest 1.9 eV. Counting unstable charges too, 27 of 424 states fell by over 0.1 eV. This record's values include no such further random structures.", "To scale any error here, 0.1 eV is 1.9% of this crystal's gap in HSE06. The tests and other runs of ours that the methods' notes cite mostly used earlier builds of the programs."], "on r²SCAN": ["Aligned by the mean electrostatic potential, HSE06's valence-band top lies 0.63 eV below r²SCAN's, and its conduction-band bottom 0.11 eV above r²SCAN's, whose gap is 4.48 eV with the supercell's settings. Unless it is said below, a deep level stays put while those edges move, so its depth changes by that edge's shift.", "With r²SCAN, VASP also relaxed the states that are stable or nearly so in a larger supercell, of 128 atoms whose images lie 11.8 Å apart, and corrected them likewise. That changed their energies by +0.03 eV at +3, +0.06 eV at +2, +0.03 eV at +1, +0.06 eV at 0, +0.08 eV at −1, +0.08 eV at −2 and +0.07 eV at −3. The results include those changes, while the structures and the relaxation that follows a capture are the first cell's. Any other charge takes the change of the nearest one that was repeated. Counting from the valence-band top, the first cell alone gave (+2/+1) at 0.52 eV; (+1/0) at 1.32 eV; (0/−1) at 2.73 eV; (−1/−2) at 3.71 eV; (−2/−3) at 4.41 eV.", "At a charge of −1, with two unpaired electrons and 62% of the atoms' spin on one Pd, it has 4 N at 2.15 Å, where Ga had 4 N at 1.94 Å. At a charge of −2, with one unpaired electron and 69% of the atoms' spin on one Pd, it has 4 N at 2.15 to 2.38 Å, where Ga had 4 N at 1.94 Å, and lies 0.3 Å off the site. At a charge of 0, with three unpaired electrons and 54% of the atoms' spin on one Pd, it has 4 N at 2.10 Å, where Ga had 4 N at 1.94 Å. At a charge of +1, with two unpaired electrons and 49% of the atoms' spin on one Pd, it has 4 N at 2.02 to 2.06 Å, where Ga had 4 N at 1.94 Å. At a charge of −3, it has 4 N at 2.17 to 2.38 Å, where Ga had 4 N at 1.94 Å, and lies 0.4 Å off the site.", "These energies put the crystal 2 meV per atom above its competing phases of other formulas, which is within the functional's error, so it is taken as level with them, which narrows the chemical potentials' range or fixes them.", "At a charge of −1 the defect can capture a hole from the valence-band top, which frees 2.76 eV. The atoms then move, by 1.1 amu^½ Å in mass-weighted distance, and give 0.51 eV to phonons, so the emission peaks at 2.25 eV. Of that relaxation, 0.23 eV is the correction for the cell's size, mostly for the ions' polarisation beyond it. The motion and its forces are only those within the cell. By the forces that set off that motion, the phonons' mean energy is 75 meV, and so the Huang–Rhys factor is 6.8. That makes the band 0.46 eV wide at half its height in the cold, and 0.49 eV at 300 K. The two states' parabolas cross 2.5 eV up, which is the classical barrier to capture without light. Any error in HSE06's gap passes into these energies. Stiff modes rule the phonons' mean energy, so the Huang–Rhys factor is a lower bound. This isn't the light of a transition within Pd's own d or f shells, which wasn't calculated. In our tests of an earlier version of this method in GaN, emission peaks were 0.15 to 0.9 eV too low, or 4 to 26% of its gap.", "Where Pd has a partly filled d or f shell, its levels are less sure, since r²SCAN misplaces such a shell.", "N₂ is taken as no richer than at 1000 K and 1 bar, and all else is at 0 K.", "At a charge of +3, where it isn't stable, the last carriers may be the band's own, which only so small a cell holds near the defect. The size correction reaches 2.5 eV in the first supercell, so the energy at a charge of +3 and −3 is less sure. The level (+2/+1) lies inside r²SCAN's own valence band, and would leave the gap if it moved with that edge to HSE06's. Its structure at a charge of +2 isn't described here, and may differ by bonds that are broken or made. HSE06 often makes so wide a gap too narrow, by a few tenths of an eV or, in the widest, by over 2 eV, so levels may lie further from one edge or both than is given, and one just inside the true gap may be missed. The edges' error also passes into the formation energies of charged states, and of those with a shallow or localised carrier.", "The chemical potentials rest on energies at 0 K in r²SCAN, by our DFT code, of the elements, the host and any competing phases, each relaxed within its symmetry and searched for lower magnetic states in small cells. Those phases were picked from lists of known and predicted crystals by earlier calculations and learned potentials' estimates, so one may have been missed. Unmeasured cells that seem to be only the host with a little of the guest weren't counted."], "on HSE06": ["Our DFT code then relaxed the perfect cell and seven of the defect's structures in HSE06, on the same lattice. The perfect cell's atoms moved by up to 0.01 Å, which gained 0.01 eV, and the defect's structures were given the same moves beforehand. The valence-band top and the gap of 5.23 eV are HSE06's by our DFT code for the crystal's own cell, whose atoms were relaxed likewise, but on a k-mesh and with its symmetry kept. That hardly changed the gap.", "At each structure's end our DFT code searched for a lower electronic state, with the net spin free. The atoms were held in that search, so it can miss a state that is lower only once they have moved. For the states that count it found none more than 0.03 eV lower.", "With r²SCAN, VASP also relaxed the states that are stable or nearly so in a larger supercell, of 128 atoms whose images lie 11.8 Å apart, and corrected them likewise. That changed their energies by +0.03 eV at +3, +0.06 eV at +2, +0.03 eV at +1, +0.06 eV at 0, +0.08 eV at −1, +0.08 eV at −2 and +0.07 eV at −3. HSE06 wasn't run in that cell, and its energies at those charges are given the same changes. Any other charge takes the change of the nearest one that was repeated.", "As the Fermi level rises through the gap, the defect's charge goes from +2 to +1, then 0, then −1, then −2, then −3. (+2/+1) lies 0.16 eV above the valence-band top and 5.07 eV below the conduction-band bottom. (+1/0) lies 1.06 eV above the valence-band top and 4.17 eV below the conduction-band bottom. (0/−1) lies 2.48 eV above the valence-band top and 2.75 eV below the conduction-band bottom. (−1/−2) lies 3.50 eV above the valence-band top and 1.73 eV below the conduction-band bottom. (−2/−3) lies 4.34 eV above the valence-band top and 0.89 eV below the conduction-band bottom.", "Counting from the valence-band top, the study from r²SCAN's energies, in the same gap, has (+2/+1) at 0.49 eV; (+1/0) at 1.34 eV; (0/−1) at 2.76 eV; (−1/−2) at 3.70 eV; (−2/−3) at 4.40 eV.", "At a charge of −1, with two unpaired electrons and 56% of the atoms' spin on one Pd, it has 4 N at 2.12 to 2.16 Å, where Ga had 4 N at 1.93 Å. At a charge of 0, with three unpaired electrons and 47% of the atoms' spin on one Pd, it has 4 N at 2.08 Å, where Ga had 4 N at 1.93 Å. At a charge of −2, with one unpaired electron and 64% of the atoms' spin on one Pd, it has 4 N at 2.16 to 2.36 Å, where Ga had 4 N at 1.93 Å, and lies 0.3 Å off the site. At a charge of +1, with two unpaired electrons and 40% of the atoms' spin on one Pd, it has 4 N at 1.99 to 2.04 Å, where Ga had 4 N at 1.93 Å. At a charge of −3, it has 4 N at 2.18 to 2.36 Å, where Ga had 4 N at 1.93 Å, and lies 0.4 Å off the site.", "The defect's own relaxation in HSE06 gained 0.05 eV at +3, 0.03 eV at +2, 0.02 eV at +1, 0.02 eV at 0, 0.02 eV at −1, 0.02 eV at −2 and 0.02 eV at −3.", "At a charge of 0 the defect can capture an electron from the conduction-band bottom, which frees 2.75 eV. The atoms then move, by 1.0 amu^½ Å in mass-weighted distance, and give 0.56 eV to phonons, so the emission peaks at 2.20 eV. Of that relaxation, 0.23 eV is the correction for the cell's size, mostly for the ions' polarisation beyond it. The motion and its forces are only those within the cell. By the forces that set off that motion, the phonons' mean energy is 85 meV, and so the Huang–Rhys factor is 6.5. That makes the band 0.51 eV wide at half its height in the cold, and 0.53 eV at 300 K. The two states' parabolas cross 2.2 eV up, which is the classical barrier to capture without light. Any error in HSE06's gap passes into these energies. Stiff modes rule the phonons' mean energy, so the Huang–Rhys factor is a lower bound. This isn't the light of a transition within Pd's own d or f shells, which wasn't calculated. This hybrid's light, as it's calculated here, wasn't checked against measurement.", "Where Pd has a partly filled d or f shell, its levels are less sure, since its starting structures and spins come from semilocal functionals, and a hybrid too can misplace such a shell. That near the valence-band top, and at so high a charge, (+2/+1) may not lie in the gap at all, given the error of the correction for the cell's size.", "HSE06 often makes so wide a gap too narrow, by a few tenths of an eV or, in the widest, by over 2 eV, so levels may lie further from one edge or both than is given, and one just inside the true gap may be missed.", "The search can miss holes that are trapped on separate anions, and the hybrid was given a further start for them only where its notes say so, on one choice of atoms. So a state with several holes may lie lower than any here, by some tenths of an eV or more, which would move or add levels on the valence band's side."], "on DD-RSH-CAM": ["Our DFT code then relaxed the perfect cell and seven of the defect's structures in DD-RSH-CAM, on the same lattice. The perfect cell's atoms moved by up to 0.01 Å, which gained 0.00 eV, and the defect's structures were given the same moves beforehand. The valence-band top and the gap of 5.99 eV are DD-RSH-CAM's by our DFT code for the crystal's own cell, whose atoms were relaxed likewise, but on a k-mesh and with its symmetry kept. That hardly changed the gap. DD-RSH-CAM's share of exact exchange falls from 100% at short range to 23% at long range, which is the inverse of the crystal's electronic permittivity, and is half way between at 0.3 Å.", "At each structure's end our DFT code searched for a lower electronic state, with the net spin free. The atoms were held in that search, so it can miss a state that is lower only once they have moved. For the states that count it found none more than 0.03 eV lower.", "With r²SCAN, VASP also relaxed the states that are stable or nearly so in a larger supercell, of 128 atoms whose images lie 11.8 Å apart, and corrected them likewise. That changed their energies by +0.03 eV at +3, +0.06 eV at +2, +0.03 eV at +1, +0.06 eV at 0, +0.08 eV at −1, +0.08 eV at −2 and +0.07 eV at −3. DD-RSH-CAM wasn't run in that cell, and its energies at those charges are given the same changes. Any other charge takes the change of the nearest one that was repeated.", "As the Fermi level rises through the gap, the defect's charge goes from +2 to +1, then 0, then −1, then −2, then −3. (+2/+1) lies 0.53 eV above the valence-band top and 5.46 eV below the conduction-band bottom. (+1/0) lies 1.36 eV above the valence-band top and 4.62 eV below the conduction-band bottom. (0/−1) lies 2.95 eV above the valence-band top and 3.04 eV below the conduction-band bottom. (−1/−2) lies 4.12 eV above the valence-band top and 1.87 eV below the conduction-band bottom. (−2/−3) lies 5.15 eV above the valence-band top and 0.84 eV below the conduction-band bottom.", "Counting from the valence-band top, the study from r²SCAN's energies, in HSE06's gap of 5.2 eV, has (+2/+1) at 0.49 eV; (+1/0) at 1.34 eV; (0/−1) at 2.76 eV; (−1/−2) at 3.70 eV; (−2/−3) at 4.40 eV. That puts (+2/+1) 4.74 eV, (+1/0) 3.89 eV, (0/−1) 2.47 eV, (−1/−2) 1.52 eV and (−2/−3) 0.83 eV below HSE06's conduction-band bottom.", "At a charge of −1, with two unpaired electrons and 62% of the atoms' spin on one Pd, it has 4 N at 2.12 to 2.17 Å, where Ga had 4 N at 1.94 Å. At a charge of 0, with three unpaired electrons and 49% of the atoms' spin on one Pd, it has 4 N at 2.07 to 2.09 Å, where Ga had 4 N at 1.94 Å. At a charge of −2, with one unpaired electron and 73% of the atoms' spin on one Pd, it has 4 N at 2.16 to 2.36 Å, where Ga had 4 N at 1.94 Å. At a charge of +1, with two unpaired electrons and 40% of the atoms' spin on one Pd, it has 4 N at 1.97 to 2.04 Å, where Ga had 4 N at 1.94 Å. At a charge of −3, it has 4 N at 2.19 to 2.38 Å, where Ga had 4 N at 1.94 Å, and lies 0.4 Å off the site.", "The defect's own relaxation in DD-RSH-CAM gained 0.08 eV at +3, 0.06 eV at +2, 0.03 eV at +1, 0.02 eV at 0, 0.02 eV at −1, 0.04 eV at −2 and 0.02 eV at −3.", "At a charge of 0 the defect can capture an electron from the conduction-band bottom, which frees 3.04 eV. The atoms then move, by 0.9 amu^½ Å in mass-weighted distance, and give 0.59 eV to phonons, so the emission peaks at 2.44 eV. Of that relaxation, 0.23 eV is the correction for the cell's size, mostly for the ions' polarisation beyond it. The motion and its forces are only those within the cell. By the forces that set off that motion, the phonons' mean energy is 86 meV, and so the Huang–Rhys factor is 6.9. That makes the band 0.53 eV wide at half its height in the cold, and 0.55 eV at 300 K. The two states' parabolas cross 2.5 eV up, which is the classical barrier to capture without light. Any error in DD-RSH-CAM's gap passes into these energies. Stiff modes rule the phonons' mean energy, so the Huang–Rhys factor is a lower bound. This isn't the light of a transition within Pd's own d or f shells, which wasn't calculated. This hybrid's light, as it's calculated here, wasn't checked against measurement.", "Where Pd has a partly filled d or f shell, its levels are less sure, since its starting structures and spins come from semilocal functionals, and a hybrid too can misplace such a shell.", "The search can miss holes that are trapped on separate anions, and the hybrid was given a further start for them only where its notes say so, on one choice of atoms. So a state with several holes may lie lower than any here, by some tenths of an eV or more, which would move or add levels on the valence band's side."]}, "run_times": ["HSE06 single point, with a search for lower states, in our DFT code, 2 runs (64 atoms): 99 to 1,059 s each on 8 vCPUs (AMD EPYC, Intel Xeon).", "HSE06 relaxation, with a search for lower states, in our DFT code, 8 runs (64 atoms): 53 to 907 s each on 8 vCPUs (AMD EPYC, Intel Xeon).", "HSE06 band edges of the host in our DFT code (16 atoms): 16 s on 16 vCPUs (AMD EPYC).", "HSE06 relaxation of the host's own cell in our DFT code (16 atoms): 155 s on 8 vCPUs (Intel Xeon).", "HSE06 band edges of the host in our DFT code (16 atoms): 84 s on 8 vCPUs (Intel Xeon).", "DD-RSH-CAM single point, with a search for lower states, in our DFT code, 2 runs (64 atoms): 124 to 938 s each on 8 vCPUs (AMD EPYC, Intel Xeon).", "DD-RSH-CAM relaxation, with a search for lower states, in our DFT code, 8 runs (64 atoms): 70 to 1,318 s each on 8 vCPUs (AMD EPYC, Intel Xeon).", "DD-RSH-CAM band edges of the host in our DFT code (16 atoms): 28 s on 16 vCPUs (AMD EPYC).", "DD-RSH-CAM relaxation of the host's own cell in our DFT code (16 atoms): 94 s on 8 vCPUs (AMD EPYC).", "DD-RSH-CAM band edges of the host in our DFT code (16 atoms): 79 s on 8 vCPUs (AMD EPYC).", "HSE06 single point of a reference in our DFT code, 2 runs (1 to 4 atoms): 34 to 38 s each on 8 vCPUs (AMD EPYC, Intel Xeon).", "r²SCAN single point, with a search for lower states, in our DFT code, 7 runs (64 atoms): 20 to 158 s each on 8 vCPUs (AMD EPYC, Intel Xeon).", "r²SCAN single point of a reference in our DFT code, 2 runs (1 to 4 atoms): 3 to 4 s each on 8 vCPUs (AMD EPYC).", "G₀W₀ of the host in our DFT code (16 atoms): 24 s on 16 vCPUs (AMD EPYC).", "G₀W₀ of a doped supercell in our DFT code (64 atoms): 22 s on 16 vCPUs (AMD EPYC)."]}